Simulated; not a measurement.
{"material": "amorphous SiO₂/largely crystalline HfO₂ with an oxide layer of 50% Al and 50% P", "family": "dipole layers between amorphous silica and largely crystalline hafnia", "design": {"dopant": "P", "codopant": "Al", "share": 50}, "added_cations_1e14_per_cm2": {"Al": 3.63, "P": 3.63}, "method": "Learned potentials made this structure. NEP89 quenched the two films, and PET-MAD relaxed them, and then, with every mass set to 25 u, melted the middle of the stack at 5000 K, held it at 3200 K for 4.5 ps, cooled it to 1400 K in 9 ps and then to 100 K, and relaxed it. r²SCAN at 500 eV (PAW, Γ point, dipole correction) then relaxed it for up to 12 steps, towards 0.12 eV/Å. Atoms tagged 0 stayed where the potentials put them, and those tagged 2 moved as one body. The undoped stacks' and crystalline oxides' values were calculated beforehand in the DFT code, with the same PAW files. A threshold shift is the vacuum step of a blank, which is the same stack with a layer of HfO₂, less this stack's. In trials with P alone, no chain of bonds joined the silica to the hafnia in 3 of 16 cells. The shift of such a cell is that of two separate faces with the oxide between them, and not of a bonded gate stack.", "check_against_measurements": "This method missed its check: for six elements, differences between mean shifts were 0.32 V off, where 0.25 was allowed and predicting no change gives 0.44. That supports a large change's direction, and not its size. The other quantities are unchecked. Measured with Al alone, in other stacks: +40 mV for each 10¹⁴/cm² (Suarez-Segovia et al., IEEE Electron Device Letters), and +0.12 V for 0.56 nm of its oxide (Zheng et al., IEEE Transactions on Electron Devices, 2022). No measured shift was compared for P.", "limits": "There is no silicon channel, gate metal or fixed charge, and the layer was put at the interface by hand. The potentials have no explicit long-range electrostatics. PET-MAD's energies favour large dipoles more than r²SCAN's do, so it probably exaggerates differences between layers. The slab's free faces can set its gap. The melt's height is fixed by an assumed volume for each oxide, which the added thickness mostly repeats.", "note": "This is one small glass. Its step scatters from glass to glass by 0.6 to 1.2 V, depending on the layer, so only the mean of many is a prediction. A state's shares are as the DFT code divides it among the atoms, and another division would give other shares.", "zero_of_the_shifts": "The blank only adds HfO₂ to HfO₂, which should shift nothing, yet its vacuum step lies 0.26 ± 0.05 V from that of the stack with no layer, for an unknown cause. So the zero of these shifts is unsure by about that much, and those from the blank were mostly more negative than the measured ones. This layer's mean shift is negative from the blank and positive from the stack with no layer, so the calculation doesn't show which way it moves a threshold.", "threshold_shift_of_all_cells_V": {"mean": -0.025, "standard_error": 0.11, "cells": 124, "mean_from_the_stack_with_no_layer": 0.246}, "r2SCAN": {"vacuum_step_hafnia_less_silica_eV": -1.924, "slab_gap_eV": 4.148, "highest_filled_state_shares": {"O": 0.94, "Si": 0.0, "Hf": 0.05, "P": 0.01, "Al": 0.0}, "lowest_empty_state_shares": {"O": 0.39, "Si": 0.0, "Hf": 0.6, "P": 0.0, "Al": 0.0}, "threshold_shift_V": 0.462, "largest_force_left_eV_per_angstrom": 0.116, "dopants": {"Al": {"effective_coordination_number": 4.2, "oxygen_bond_angstrom": 1.8, "share_of_its_oxygens_on_Si": 0.12, "share_of_its_oxygens_on_Hf": 0.53}, "P": {"effective_coordination_number": 3.95, "oxygen_bond_angstrom": 1.538, "share_of_its_oxygens_on_Si": 0.13, "share_of_its_oxygens_on_Hf": 0.4}}, "Si_O_Si_bridges": 46, "oxygens_on_one_Si": 4, "O_O_bonds": 0}, "structure_from_the_learned_potentials": {"cell_angstrom": [10.5, 10.5, 29.0], "elements": "O Si O O O O O O O O O O O Si Si Si O O Si Si O O O O Si Si O Si Si O Si O Si O O O O Si O Si Si O O O Si O O O O O Si O O O O O O O Si O Si O Si O O Si Si Si Si O O O Hf O O Hf Hf O O O O O O O O O O O O Hf O O O Hf O Hf O O O O O O Hf O Hf O O Hf Hf Hf O O Hf O O O Hf Hf O O O O Hf O Hf Hf O Hf O Hf O Hf O O Hf Hf O O O Hf O O O Hf P O O O O O P O O O Al O O Al Al P P O Al O O O O O", "tags": "011001110001000011001101111100011001001110000010100101100001111000110011111211222221112122211112112122211122112122221122112121221122211222111212111111111111111111111111", "positions_angstrom": [[9.02, 7.674, 5.888], [8.228, 8.215, 12.122], [1.742, 5.054, 9.887], [6.569, 7.898, 8.498], [5.704, 0.952, 7.539], [3.469, 9.05, 12.3], [7.22, 6.937, 12.365], [2.568, 1.817, 9.506], [7.184, 9.766, 5.95], [5.627, 4.313, 5.322], [6.888, 3.154, 7.206], [1.148, 3.032, 11.368], [9.786, 10.264, 5.847], [10.114, 6.482, 6.226], [3.222, 9.884, 6.168], [6.782, 3.162, 5.578], [9.717, 7.764, 12.638], [1.865, 7.092, 12.799], [4.653, 4.762, 6.587], [9.652, 3.538, 5.862], [5.771, 6.106, 10.263], [3.238, 7.129, 10.529], [3.261, 10.345, 7.72], [5.809, 2.305, 9.613], [5.929, 6.11, 11.878], [1.944, 6.661, 9.689], [2.109, 9.817, 10.004], [0.428, 6.928, 12.026], [9.175, 4.836, 8.484], [6.327, 1.685, 5.088], [5.993, 0.391, 6.016], [6.999, 10.382, 9.65], [3.188, 10.171, 11.202], [0.166, 2.249, 5.721], [3.303, 5.57, 6.163], [0.134, 5.328, 12.064], [5.41, 5.811, 7.553], [2.508, 6.942, 6.58], [4.548, 0.066, 10.433], [4.746, 3.573, 12.869], [7.64, 8.98, 9.168], [2.224, 7.022, 8.172], [3.272, 8.268, 6.088], [9.987, 6.098, 7.818], [8.67, 9.215, 6.378], [1.891, 0.118, 5.547], [8.315, 8.343, 10.493], [4.352, 3.371, 7.424], [6.358, 1.153, 11.959], [10.084, 5.055, 5.416], [0.534, 0.724, 6.25], [9.739, 4.262, 9.876], [1.067, 7.062, 5.868], [2.549, 0.929, 11.992], [5.919, 4.546, 12.373], [8.748, 9.251, 8.0], [8.274, 3.358, 5.006], [9.363, 3.619, 7.446], [5.638, 2.512, 8.012], [3.863, 3.064, 11.619], [5.968, 0.861, 10.437], [4.626, 6.744, 12.635], [0.547, 4.408, 10.797], [4.597, 10.316, 5.448], [0.81, 0.624, 7.88], [6.348, 6.304, 8.753], [2.536, 2.265, 11.085], [3.293, 7.464, 12.112], [2.168, 0.381, 8.769], [7.698, 5.417, 8.748], [7.823, 9.549, 12.883], [0.656, 7.321, 10.445], [0.202, 7.846, 18.503], [8.908, 9.025, 18.304], [5.449, 8.189, 18.649], [1.971, 0.753, 23.561], [2.225, 10.127, 19.92], [2.098, 9.0, 18.343], [3.72, 7.152, 23.993], [3.72, 9.959, 23.933], [7.219, 9.96, 23.941], [7.222, 1.902, 23.991], [3.721, 4.709, 23.938], [7.287, 8.811, 20.316], [4.142, 6.039, 16.82], [3.815, 5.941, 19.79], [8.96, 4.756, 21.985], [0.287, 9.214, 16.726], [8.969, 7.477, 22.177], [8.97, 0.755, 23.563], [5.469, 10.004, 21.98], [6.102, 10.356, 14.936], [9.147, 6.499, 18.239], [5.461, 9.796, 19.709], [0.203, 9.141, 20.204], [1.971, 6.004, 23.565], [0.428, 6.27, 19.94], [2.765, 1.138, 16.85], [8.959, 10.004, 21.979], [8.835, 3.655, 18.318], [7.218, 4.711, 23.947], [5.469, 4.755, 21.984], [5.472, 0.754, 23.565], [5.255, 3.429, 18.28], [5.597, 5.03, 19.814], [3.75, 8.93, 20.471], [3.72, 1.9, 23.991], [0.221, 3.34, 22.465], [0.139, 2.638, 18.458], [2.099, 5.045, 19.88], [1.968, 4.751, 21.983], [6.382, 5.605, 17.873], [3.722, 8.589, 22.462], [1.971, 2.225, 22.174], [5.471, 7.476, 22.18], [1.968, 10.0, 21.978], [2.211, 9.613, 16.337], [9.034, 5.143, 19.8], [0.218, 9.959, 23.931], [0.221, 7.152, 23.991], [1.843, 3.78, 18.19], [0.095, 1.603, 16.603], [0.221, 8.588, 22.461], [1.632, 0.088, 14.781], [7.22, 3.345, 22.468], [8.712, 10.165, 19.951], [7.222, 7.153, 23.994], [3.721, 3.34, 22.465], [7.132, 3.546, 20.216], [7.207, 2.328, 18.512], [0.222, 1.9, 23.99], [8.969, 6.006, 23.568], [5.473, 2.227, 22.179], [7.271, 6.171, 20.106], [7.206, 7.448, 18.267], [5.472, 6.005, 23.569], [8.971, 2.228, 22.177], [0.219, 4.71, 23.936], [6.937, 8.412, 16.416], [3.39, 2.38, 18.445], [3.508, 3.408, 20.286], [1.97, 7.474, 22.176], [0.12, 3.659, 20.283], [7.22, 8.594, 22.465], [2.759, 6.508, 16.48], [1.733, 6.532, 17.605], [7.012, 0.861, 19.89], [5.268, 2.546, 14.068], [6.63, 2.313, 16.431], [3.989, 0.71, 19.354], [2.883, 4.114, 15.044], [2.85, 7.814, 15.705], [6.4, 4.377, 15.271], [2.151, 5.438, 15.438], [7.013, 0.486, 13.446], [3.629, 4.46, 13.752], [1.794, 3.108, 14.773], [9.638, 0.05, 16.999], [5.355, 4.675, 16.766], [6.575, 2.856, 14.999], [6.83, 9.936, 16.236], [6.265, 0.045, 17.564], [1.524, 1.593, 15.577], [9.145, 1.092, 18.517], [8.252, 0.013, 15.999], [7.637, 2.147, 14.164], [1.463, 1.383, 19.281], [3.84, 3.657, 16.142]]}, "structure_after_r2SCAN": {"cell_angstrom": [10.5, 10.5, 29.0], "elements": "O Si O O O O O O O O O O O Si Si Si O O Si Si O O O O Si Si O Si Si O Si O Si O O O O Si O Si Si O O O Si O O O O O Si O O O O O O O Si O Si O Si O O Si Si Si Si O O O Hf O O Hf Hf O O O O O O O O O O O O Hf O O O Hf O Hf O O O O O O Hf O Hf O O Hf Hf Hf O O Hf O O O Hf Hf O O O O Hf O Hf Hf O Hf O Hf O Hf O O Hf Hf O O O Hf O O O Hf P O O O O O P O O O Al O O Al Al P P O Al O O O O O", "tags": "011001110001000011001101111100011001001110000010100101100001111000110011111211222221112122211112112122211122112122221122112121221122211222111212111111111111111111111111", "positions_angstrom": [[9.02, 7.674, 5.888], [8.24, 8.183, 12.1], [1.743, 5.049, 9.89], [6.569, 7.898, 8.498], [5.704, 0.952, 7.539], [3.472, 9.078, 12.289], [7.234, 6.91, 12.363], [2.564, 1.831, 9.45], [7.184, 9.766, 5.95], [5.627, 4.313, 5.322], [6.888, 3.154, 7.206], [1.116, 3.001, 11.329], [9.786, 10.264, 5.847], [10.114, 6.482, 6.226], [3.222, 9.884, 6.168], [6.782, 3.162, 5.578], [9.722, 7.742, 12.636], [1.875, 7.108, 12.78], [4.653, 4.762, 6.587], [9.652, 3.538, 5.862], [5.756, 6.126, 10.255], [3.236, 7.147, 10.518], [3.261, 10.345, 7.72], [5.818, 2.301, 9.604], [5.924, 6.129, 11.864], [1.947, 6.655, 9.685], [2.089, 9.85, 10.027], [0.439, 6.92, 12.018], [9.175, 4.836, 8.484], [6.327, 1.685, 5.088], [5.993, 0.391, 6.016], [7.021, 10.369, 9.624], [3.212, 10.196, 11.183], [0.166, 2.249, 5.721], [3.303, 5.57, 6.163], [0.163, 5.317, 12.073], [5.41, 5.811, 7.553], [2.508, 6.942, 6.58], [4.55, 0.032, 10.354], [4.658, 3.614, 12.729], [7.649, 8.962, 9.16], [2.224, 7.022, 8.172], [3.272, 8.268, 6.088], [9.987, 6.098, 7.818], [8.67, 9.215, 6.378], [1.891, 0.118, 5.547], [8.32, 8.299, 10.473], [4.352, 3.371, 7.424], [6.326, 1.116, 11.895], [10.084, 5.055, 5.416], [0.534, 0.724, 6.25], [9.728, 4.277, 9.883], [1.067, 7.062, 5.868], [2.648, 0.996, 11.962], [5.879, 4.565, 12.341], [8.748, 9.251, 8.0], [8.274, 3.358, 5.006], [9.363, 3.619, 7.446], [5.638, 2.512, 8.012], [3.826, 3.176, 11.436], [5.966, 0.835, 10.377], [4.632, 6.776, 12.627], [0.541, 4.402, 10.793], [4.597, 10.316, 5.448], [0.81, 0.624, 7.88], [6.348, 6.304, 8.753], [2.525, 2.294, 11.009], [3.299, 7.492, 12.096], [2.168, 0.381, 8.769], [7.698, 5.417, 8.748], [7.829, 9.524, 12.836], [0.655, 7.308, 10.438], [-0.079, 7.79, 18.199], [8.652, 9.003, 17.958], [5.153, 8.088, 18.341], [1.686, 0.704, 23.214], [1.948, 10.094, 19.574], [1.799, 8.954, 18.014], [3.435, 7.103, 23.645], [3.435, 9.91, 23.586], [6.934, 9.912, 23.594], [6.937, 1.853, 23.644], [3.436, 4.66, 23.591], [7.017, 8.762, 19.953], [3.878, 5.923, 16.583], [3.522, 5.885, 19.508], [8.676, 4.707, 21.638], [0.009, 9.111, 16.391], [8.685, 7.428, 21.83], [8.685, 0.706, 23.216], [5.184, 9.955, 21.632], [5.825, 10.266, 14.658], [8.869, 6.458, 17.933], [5.169, 9.732, 19.351], [-0.084, 9.084, 19.876], [1.686, 5.954, 23.218], [0.129, 6.218, 19.647], [2.478, 1.038, 16.508], [8.675, 9.955, 21.632], [8.565, 3.612, 17.985], [6.934, 4.662, 23.599], [5.185, 4.706, 21.637], [5.187, 0.705, 23.218], [5.012, 3.4, 18.022], [5.32, 5.023, 19.513], [3.464, 8.892, 20.125], [3.436, 1.851, 23.644], [-0.063, 3.291, 22.118], [-0.13, 2.584, 18.09], [1.803, 4.987, 19.522], [1.683, 4.702, 21.636], [6.136, 5.57, 17.601], [3.438, 8.54, 22.115], [1.687, 2.176, 21.826], [5.186, 7.428, 21.832], [1.683, 9.951, 21.631], [1.924, 9.511, 15.994], [8.747, 5.092, 19.479], [-0.066, 9.91, 23.584], [-0.063, 7.103, 23.644], [1.559, 3.715, 17.816], [-0.176, 1.504, 16.25], [-0.064, 8.54, 22.114], [1.345, -0.032, 14.433], [6.936, 3.296, 22.121], [8.43, 10.127, 19.612], [6.937, 7.104, 23.646], [3.437, 3.291, 22.118], [6.889, 3.534, 19.917], [6.956, 2.31, 18.246], [-0.062, 1.851, 23.643], [8.684, 5.957, 23.221], [5.188, 2.178, 21.832], [7.004, 6.146, 19.825], [6.942, 7.415, 17.976], [5.187, 5.956, 23.222], [8.686, 2.179, 21.83], [-0.065, 4.661, 23.589], [6.679, 8.283, 16.08], [3.119, 2.334, 18.079], [3.188, 3.343, 19.928], [1.686, 7.425, 21.828], [-0.155, 3.595, 19.93], [6.935, 8.545, 22.118], [2.494, 6.387, 16.253], [1.492, 6.422, 17.401], [6.736, 0.818, 19.574], [5.107, 2.514, 13.88], [6.342, 2.176, 16.224], [3.713, 0.651, 18.978], [2.678, 4.009, 14.816], [2.562, 7.675, 15.46], [6.251, 4.298, 15.124], [1.875, 5.284, 15.251], [6.957, 0.427, 13.355], [3.495, 4.463, 13.602], [1.639, 2.987, 14.441], [9.363, -0.045, 16.679], [5.122, 4.608, 16.53], [6.386, 2.786, 14.826], [6.558, 9.806, 15.936], [5.99, -0.127, 17.268], [1.257, 1.48, 15.222], [8.875, 1.046, 18.187], [7.971, -0.09, 15.676], [7.5, 2.116, 14.048], [1.187, 1.339, 18.931], [3.615, 3.53, 15.928]]}, "run_times": ["melt and quench of 2 cells with the learned potential PET-MAD, 64 runs (168 atoms): 2,604 to 7,128 s each on 4 vCPUs (AMD EPYC, Intel Xeon).", "r²SCAN relaxation, 127 runs (168 atoms): 114 to 1,436 s each on 16 vCPUs (AMD EPYC, Intel Xeon).", "HSE06 single point, 4 runs (168 atoms): 409 to 771 s each on 16 vCPUs (AMD EPYC, Intel Xeon)."]}